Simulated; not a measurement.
{"formula": "Zr2Pd2AlSb", "space_group": "I-42d", "property": "electric field gradients and quadrupole couplings", "method": {"name": "r²SCAN", "program": "dft", "known_error": "In our tests on 74 crystals, 83 quadrupole couplings of various elements lay typically 10% from the measured ones, and within 25% four times in five, though small ones can be far off."}, "notes": ["The gradients are for atoms at rest. Vzz is the tensor's principal value of largest size. A coupling is the size of eQVzz/h, for the isotope's tabulated quadrupole moment Q (Stone, IAEA, INDC(NDS)-0833, 2021).", "Spin–orbit coupling is left out, which can move the gradients at and beside Sb. In our tests it moved some heavy elements' by next to nothing, and Bi's in Bi₂Se₃ by over half.", "The remaining notes are on the crystal's structure and ground state.", "In an intermetallic compound, boride, carbide or silicide of a transition metal, the gap in r²SCAN can be too wide as well as too narrow."], "caution": "Some of these results are doubtful; see the notes after them.", "structure": {"cell": {"a": 6.278, "c": 12.566}, "sites": [["Zr", "8c", 0, 0, 0.2456], ["Pd", "8d", 0.2413, 0.25, 0.125], ["Al", "4a", 0, 0, 0], ["Sb", "4b", 0, 0, 0.5]], "relaxed_in": "r²SCAN", "starting_structure": "a calculated one from the Open Quantum Materials Database"}, "values": {"sites": {"Zr": {"Vzz_1e21_V_per_m2": -3.89, "asymmetry": 0.91, "isotope": "91Zr", "quadrupole_coupling_size_MHz": 16.6, "highest_NQR_line_MHz": 4.44}, "Pd": {"Vzz_1e21_V_per_m2": null}, "Al": {"Vzz_1e21_V_per_m2": -0.177, "asymmetry": 0.0, "isotope": "27Al", "quadrupole_coupling_size_MHz": 0.628, "highest_NQR_line_MHz": 0.189}, "Sb": {"Vzz_1e21_V_per_m2": 1.6, "asymmetry": 0.0, "Vzz_axis": "along c", "isotope": "121Sb", "quadrupole_coupling_size_MHz": 21.0, "highest_NQR_line_MHz": 6.3}}}, "ground_state": {"method": "r²SCAN", "program": "dft", "energy_above_hull_meV_per_atom": 18, "magnetic_order": "none"}, "notes_on_the_results": {"notes": ["In 10²¹ V/m², Vzz comes out as −8.31 (asymmetry 0.84) at Pd. That isn't given as a value, since it's what is left of large parts that cancel, on which our codes have disagreed.", "By Löwdin's projections, Sb's p orbital along the axis of Vzz holds 1.26 electrons, and the two across it 1.26 each on average. These counts move charge from anions to cations, so they compare only between sites with like neighbours, and to about 0.03 electron. In our tests an imbalance of under 0.2 electron followed the gradient poorly.", "Where the asymmetry is near 1, Vzz's sign and axis say little."]}, "run_times": {"this_property": ["r²SCAN single point with electric field gradients (12 atoms, 147 k-points): 21 s on 4 vCPUs (AMD EPYC).", "r²SCAN single point (12 atoms, 147 k-points): 25 s on 4 vCPUs (AMD EPYC).", "Together these used 3.1 vCPU-minutes."]}}